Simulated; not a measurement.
{"formula": "LaPt10Bi", "space_group": "Pmmm", "property": "electric field gradients and quadrupole couplings", "method": {"name": "r²SCAN", "program": "dft", "known_error": "These runs use's own PAW data, which differ from the ground state's."}, "notes": ["Spin–orbit coupling is left out, which can move the gradients at and beside Pt and Bi. In our tests it moved some heavy elements' by next to nothing, and Bi's in Bi₂Se₃ by over half."], "caution": "Some of these results are doubtful; see the notes after them.", "structure": {"cell": {"a": 4.442, "b": 5.375, "c": 9.298}, "sites": [["La", "1a", 0, 0, 0], ["Pt", "1d", 0.5, 0, 0.5], ["Pt", "1f", 0.5, 0.5, 0], ["Pt", "2q", 0, 0, 0.3379], ["Pt", "2r", 0, 0.5, 0.1735], ["Pt", "4v", 0.5, 0.2476, 0.2479], ["Bi", "1g", 0, 0.5, 0.5]], "relaxed_in": "r²SCAN", "starting_structure": "a calculated one from the Alexandria database"}, "values": {"sites": {"La": {"Vzz_1e21_V_per_m2": 13.6, "asymmetry": 0.09, "isotope": "139La", "quadrupole_coupling_size_MHz": 67.9, "highest_NQR_line_MHz": 14.5}, "Pt1": {"Vzz_1e21_V_per_m2": 16.7, "asymmetry": 0.76}, "Pt2": {"Vzz_1e21_V_per_m2": -17.7, "asymmetry": 0.69}, "Pt3": {"Vzz_1e21_V_per_m2": -14.1, "asymmetry": 0.28}, "Pt4": {"Vzz_1e21_V_per_m2": -15.1, "asymmetry": 0.44}, "Pt5": {"Vzz_1e21_V_per_m2": -16.4, "asymmetry": 0.98}, "Bi": {"Vzz_1e21_V_per_m2": 51.5, "asymmetry": 0.15, "Vzz_axis": "along a", "isotope": "209Bi", "quadrupole_coupling_size_MHz": 526, "highest_NQR_line_MHz": 87.5}}}, "ground_state": {"method": "r²SCAN", "program": "dft", "energy_above_hull_meV_per_atom": 48, "magnetic_order": "none"}, "notes_on_the_results": {"notes": ["The gradients are for atoms at rest. Vzz is the tensor's principal value of largest size. A coupling is the size of eQVzz/h, for the isotope's tabulated quadrupole moment Q (Stone, IAEA, INDC(NDS)-0833, 2021, and for Bi arXiv:2503.19488). A site's number counts its element's sites in the structure's order.", "By Löwdin's projections in the DFT code, Bi's p orbital along the axis of Vzz holds 0.77 electrons, and the two across it 0.94 each on average. These counts move charge from anions to cations, so they compare only between sites with like neighbours, and to about 0.03 electron. In our tests an imbalance of under 0.2 electron followed the gradient poorly.", "The gradient at Pt1, Pt2, Pt3, Pt4 and Pt5 is what is left of large parts that cancel.", "At La, Pt1, Pt2, Pt3, Pt4 and Pt5, a coarser mesh of k-points may change the gradient by up to a quarter, or by 0.04 × 10²¹ V/m² where it is small.", "We haven't compared a gradient at Pt1, Pt2, Pt3, Pt4 and Pt5 with measurement, so the known error doesn't cover it.", "Where the asymmetry is near 1, Vzz's sign and axis say little."]}, "run_times": {"this_property": ["r²SCAN single point with electric field gradients (12 atoms, 840 k-points): 99 s on 4 vCPUs (Intel Xeon).", "r²SCAN single point with electric field gradients on a coarser k-mesh as a check (12 atoms, 392 k-points): 59 s on 4 vCPUs (Intel Xeon).", "r²SCAN single point (12 atoms, 392 k-points): 75 s on 4 vCPUs (Intel Xeon).", "Together these used 16 vCPU-minutes."]}}